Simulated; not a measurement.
{"formula": "Ca2[B3O4(OH)4]Cl", "space_group": "P2_1/c", "property": "electric field gradients and quadrupole couplings", "method": {"name": "r²SCAN", "program": "dft", "known_error": "In our tests on 74 crystals, 83 quadrupole couplings of various elements lay typically 10% from the measured ones, and within 25% four times in five, though small ones can be far off."}, "notes": ["The gradients are for atoms at rest. Vzz is the tensor's principal value of largest size. A coupling is the size of eQVzz/h, for the isotope's tabulated quadrupole moment Q (Stone, IAEA, INDC(NDS)-0833, 2021). A site's number counts its element's sites in the structure's order.", "Our tests had no ²H. Where water or a CH₃, NH₃ or NH₄ group turns, a measured coupling is an average, and can be far smaller.", "The remaining notes are on the crystal's structure and ground state.", "The gap in r²SCAN is typically 20 to 30% too narrow, by our tests."], "caution": "Some of these results are doubtful; see the notes after them.", "values": {"sites": {"Ca1": {"Vzz_1e21_V_per_m2": 2.26, "asymmetry": 0.26, "isotope": "43Ca", "quadrupole_coupling_size_MHz": 2.23, "highest_NQR_line_MHz": 0.476}, "Ca2": {"Vzz_1e21_V_per_m2": 1.48, "asymmetry": 0.89, "isotope": "43Ca", "quadrupole_coupling_size_MHz": 1.46, "highest_NQR_line_MHz": 0.287}, "H1": {"Vzz_1e21_V_per_m2": 4.29, "asymmetry": 0.06, "isotope": "2H", "quadrupole_coupling_size_MHz": 0.297, "highest_NQR_line_MHz": 0.227}, "H2": {"Vzz_1e21_V_per_m2": 3.75, "asymmetry": 0.09, "isotope": "2H", "quadrupole_coupling_size_MHz": 0.259, "highest_NQR_line_MHz": 0.2}, "H3": {"Vzz_1e21_V_per_m2": 4.15, "asymmetry": 0.08, "isotope": "2H", "quadrupole_coupling_size_MHz": 0.286, "highest_NQR_line_MHz": 0.22}, "H4": {"Vzz_1e21_V_per_m2": 3.38, "asymmetry": 0.08, "isotope": "2H", "quadrupole_coupling_size_MHz": 0.233, "highest_NQR_line_MHz": 0.179}, "B1": {"Vzz_1e21_V_per_m2": 0.188, "asymmetry": 0.54, "isotope": "11B", "quadrupole_coupling_size_MHz": 0.184, "highest_NQR_line_MHz": 0.097}, "B2": {"Vzz_1e21_V_per_m2": 2.56, "asymmetry": 0.43, "isotope": "11B", "quadrupole_coupling_size_MHz": 2.52, "highest_NQR_line_MHz": 1.3}, "B3": {"Vzz_1e21_V_per_m2": -0.32, "asymmetry": 0.73, "isotope": "11B", "quadrupole_coupling_size_MHz": 0.319, "highest_NQR_line_MHz": 0.173}, "O1": {"Vzz_1e21_V_per_m2": 12.7, "asymmetry": 0.72, "isotope": "17O", "quadrupole_coupling_size_MHz": 7.88, "highest_NQR_line_MHz": 2.18}, "O2": {"Vzz_1e21_V_per_m2": 8.38, "asymmetry": 0.33, "isotope": "17O", "quadrupole_coupling_size_MHz": 5.19, "highest_NQR_line_MHz": 1.52}, "O3": {"Vzz_1e21_V_per_m2": -5.31, "asymmetry": 0.85, "isotope": "17O", "quadrupole_coupling_size_MHz": 3.29, "highest_NQR_line_MHz": 0.891}, "O4": {"Vzz_1e21_V_per_m2": 8.78, "asymmetry": 0.79, "isotope": "17O", "quadrupole_coupling_size_MHz": 5.43, "highest_NQR_line_MHz": 1.49}, "O5": {"Vzz_1e21_V_per_m2": 11.4, "asymmetry": 0.8, "isotope": "17O", "quadrupole_coupling_size_MHz": 7.05, "highest_NQR_line_MHz": 1.93}, "O6": {"Vzz_1e21_V_per_m2": 8.23, "asymmetry": 0.25, "isotope": "17O", "quadrupole_coupling_size_MHz": 5.1, "highest_NQR_line_MHz": 1.51}, "O7": {"Vzz_1e21_V_per_m2": 12.0, "asymmetry": 0.8, "isotope": "17O", "quadrupole_coupling_size_MHz": 7.43, "highest_NQR_line_MHz": 2.03}, "O8": {"Vzz_1e21_V_per_m2": 10.8, "asymmetry": 0.71, "isotope": "17O", "quadrupole_coupling_size_MHz": 6.68, "highest_NQR_line_MHz": 1.85}, "Cl": {"Vzz_1e21_V_per_m2": -3.38, "asymmetry": 0.49, "Vzz_axis": "at 75° to the line to its nearest atom, an H", "isotope": "35Cl", "quadrupole_coupling_size_MHz": 6.68, "highest_NQR_line_MHz": 3.47}}}, "structure": {"cell": {"a": 7.947, "b": 7.238, "c": 12.554, "beta": 93.71}, "sites": [["Ca", "4e", 0.0175, 0.1423, 0.2013], ["Ca", "4e", 0.408, 0.6586, 0.7381], ["H", "4e", 0.1562, 0.2088, 0.9065], ["H", "4e", 0.2693, 0.5433, 0.5311], ["H", "4e", 0.3261, 0.224, 0.116], ["H", "4e", 0.4507, 0.0703, 0.4184], ["B", "4e", 0.1005, 0.7272, 0.5859], ["B", "4e", 0.1701, 0.5872, 0.9285], ["B", "4e", 0.2964, 0.4989, 0.1098], ["O", "4e", 0.0559, 0.1704, 0.8652], ["O", "4e", 0.0719, 0.7207, 0.9749], ["O", "4e", 0.1617, 0.5744, 0.8213], ["O", "4e", 0.1775, 0.6255, 0.1527], ["O", "4e", 0.2109, 0.5588, 0.5964], ["O", "4e", 0.2762, 0.0226, 0.4935], ["O", "4e", 0.2824, 0.1839, 0.6627], ["O", "4e", 0.4719, 0.572, 0.1393], ["Cl", "4e", 0.3965, 0.5624, 0.3855]], "relaxed_in": "r²SCAN", "starting_structure": "a measured one from the Crystallography Open Database"}, "ground_state": {"method": "r²SCAN", "program": "dft", "energy_above_hull_meV_per_atom": 0, "magnetic_order": "none"}, "notes_on_the_results": {"notes": ["By Löwdin's projections, Cl's p orbital along the axis of Vzz holds 1.89 electrons, and the two across it 1.84 each on average. These counts move charge from anions to cations, so they compare only between sites with like neighbours, and to about 0.03 electron. In our tests an imbalance of under 0.2 electron followed the gradient poorly.", "Where the asymmetry is near 1, Vzz's sign and axis say little."]}, "run_times": {"this_property": ["r²SCAN single point with electric field gradients (72 atoms, 60 k-points): 27 s on 16 vCPUs (AMD EPYC).", "r²SCAN single point (72 atoms, 60 k-points): 44 s on 16 vCPUs (AMD EPYC).", "Together these used 19 vCPU-minutes."]}}